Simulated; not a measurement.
{"material": "amorphous SiO₂/largely crystalline HfO₂ with an oxide layer of 50% La and 50% Mo", "family": "dipole layers between amorphous silica and largely crystalline hafnia", "design": {"dopant": "La", "codopant": "Mo", "share": 50}, "added_cations_1e14_per_cm2": {"La": 3.63, "Mo": 3.63}, "method": "Learned potentials made this structure. NEP89 quenched the two films, and PET-MAD relaxed them, and then, with every mass set to 25 u, melted the middle of the stack at 5000 K, held it at 3200 K for 4.5 ps, cooled it to 1400 K in 9 ps and then to 100 K, and relaxed it. r²SCAN at 500 eV (PAW, Γ point, dipole correction) then relaxed it for up to 12 steps, towards 0.12 eV/Å. Atoms tagged 0 stayed where the potentials put them, and those tagged 2 moved as one body. The undoped stacks' and crystalline oxides' values were calculated beforehand in the DFT code, with the same PAW files. A threshold shift is the vacuum step of a blank, which is the same stack with a layer of HfO₂, less this stack's.", "check_against_measurements": "This method missed its check: for six elements, differences between mean shifts were 0.32 V off, where 0.25 was allowed and predicting no change gives 0.44. That supports a large change's direction, and not its size. The other quantities are unchecked. No measured shift was compared for Mo.", "limits": "There is no silicon channel, gate metal or fixed charge, and the layer was put at the interface by hand. The potentials have no explicit long-range electrostatics. PET-MAD's energies favour large dipoles more than r²SCAN's do, so it probably exaggerates differences between layers. The slab's free faces can set its gap. The melt's height is fixed by an assumed volume for each oxide, which the added thickness mostly repeats.", "note": "This is one small glass. Its step scatters from glass to glass by 0.6 to 1.2 V, depending on the layer, so only the mean of many is a prediction. A state's shares are as the DFT code divides it among the atoms, and another division would give other shares.", "zero_of_the_shifts": "The blank only adds HfO₂ to HfO₂, which should shift nothing, yet its vacuum step lies 0.26 ± 0.05 V from that of the stack with no layer, for an unknown cause. So the zero of these shifts is unsure by about that much, and those from the blank were mostly more negative than the measured ones.", "threshold_shift_of_all_cells_V": {"mean": -0.446, "standard_error": 0.066, "cells": 127, "mean_from_the_stack_with_no_layer": -0.179}, "r2SCAN": {"vacuum_step_hafnia_less_silica_eV": -1.151, "slab_gap_eV": 2.568, "highest_filled_state_shares": {"O": 0.93, "Si": 0.0, "Hf": 0.05, "Mo": 0.0, "La": 0.02}, "lowest_empty_state_shares": {"O": 0.4, "Si": 0.02, "Hf": 0.0, "Mo": 0.58, "La": 0.0}, "threshold_shift_V": -0.115, "largest_force_left_eV_per_angstrom": 0.152, "dopants": {"La": {"effective_coordination_number": 5.04, "oxygen_bond_angstrom": 2.39, "share_of_its_oxygens_on_Si": 0.48, "share_of_its_oxygens_on_Hf": 0.38}, "Mo": {"effective_coordination_number": 4.33, "oxygen_bond_angstrom": 1.809, "share_of_its_oxygens_on_Si": 0.35, "share_of_its_oxygens_on_Hf": 0.18}}, "Si_O_Si_bridges": 40, "oxygens_on_one_Si": 16, "O_O_bonds": 0}, "structure_from_the_learned_potentials": {"cell_angstrom": [10.5, 10.5, 30.0], "elements": "O O Si O O O O O O Si Si O Si Si Si O O O Si O O O Si O O O Si Si O O Si O O O Si O Si O O Si O O O O O Si O Si O Si Si O O Si Si Si O O O O O Si O O O O Si Si O O O O Hf O O Hf Hf O O Hf O O O Hf O O O O O O O O O Hf O O O Hf Hf O O Hf O Hf O O Hf O Hf O Hf O O O Hf O Hf Hf O O O O O Hf Hf O Hf Hf Hf Hf O O O O O O Hf O O O O Hf O O O O O O O O Mo O La O O La O Mo O O O O O Mo O La La Mo O O", "tags": "01111011100000101111101111100001011011100010001001100011011011101101010121122121111122211211222211222111122221212111122222112112111111221122222211111111111111111111111111", "positions_angstrom": [[4.499, 5.243, 7.979], [2.536, 3.065, 9.039], [6.298, 7.303, 11.27], [8.072, 2.304, 15.112], [6.607, 8.114, 12.631], [5.368, 9.921, 7.808], [8.543, 6.704, 13.624], [9.899, 3.198, 12.563], [2.08, 7.676, 10.598], [0.792, 3.009, 8.629], [7.914, 2.068, 6.355], [8.447, 5.785, 8.488], [2.76, 0.124, 5.614], [0.438, 2.083, 5.844], [8.783, 6.204, 9.963], [2.792, 8.955, 5.201], [8.727, 1.897, 20.381], [10.298, 6.749, 9.876], [0.531, 7.513, 11.067], [8.834, 5.024, 11.038], [0.43, 0.907, 11.319], [0.823, 3.657, 5.46], [7.298, 7.68, 14.022], [6.111, 0.958, 9.823], [9.476, 10.286, 13.204], [7.65, 7.263, 10.411], [4.839, 4.488, 11.211], [3.788, 9.513, 8.002], [1.086, 4.467, 7.91], [6.609, 2.054, 5.35], [2.963, 7.455, 6.032], [5.11, 8.125, 10.548], [4.731, 3.863, 5.724], [1.438, 1.354, 13.777], [3.75, 4.185, 9.125], [4.02, 1.155, 5.196], [3.467, 8.315, 16.562], [10.245, 8.907, 11.129], [8.328, 0.18, 10.94], [8.201, 5.135, 7.031], [9.337, 1.757, 5.602], [6.716, 5.608, 6.462], [3.713, 7.667, 12.651], [8.079, 3.522, 7.059], [2.84, 0.066, 7.234], [6.01, 0.874, 8.224], [5.784, 5.775, 11.654], [5.057, 2.26, 5.882], [9.622, 5.495, 6.261], [9.314, 3.487, 11.113], [7.212, 1.349, 10.927], [3.342, 8.028, 7.509], [1.396, 0.926, 5.154], [5.08, 5.308, 6.45], [1.746, 0.911, 12.289], [10.148, 6.717, 13.894], [7.493, 1.018, 7.545], [4.677, 3.705, 12.624], [7.904, 8.965, 14.825], [1.676, 6.366, 6.049], [5.136, 3.561, 9.897], [9.423, 9.536, 14.626], [10.326, 3.111, 9.861], [4.261, 6.503, 5.651], [3.44, 9.674, 9.598], [0.478, 6.739, 12.489], [0.707, 5.04, 6.398], [9.738, 10.332, 11.625], [0.707, 1.94, 7.426], [4.594, 10.325, 12.554], [5.08, 1.998, 7.495], [7.96, 2.724, 10.659], [9.097, 4.682, 23.307], [5.384, 10.073, 21.195], [9.679, 8.549, 17.362], [3.845, 2.095, 24.412], [7.345, 2.096, 24.414], [4.489, 1.635, 14.656], [5.594, 6.044, 24.787], [0.285, 6.233, 20.679], [7.978, 7.004, 18.786], [3.436, 7.887, 20.152], [8.993, 7.317, 21.032], [9.109, 8.619, 19.404], [0.341, 8.818, 23.031], [9.098, 3.24, 24.836], [3.845, 8.818, 23.028], [1.99, 8.649, 17.208], [3.917, 2.871, 17.652], [3.849, 6.096, 22.828], [4.946, 4.888, 16.102], [7.409, 4.387, 19.187], [7.34, 8.817, 23.029], [9.09, 9.93, 23.314], [7.343, 6.098, 22.828], [9.091, 0.796, 24.786], [9.179, 4.759, 21.186], [5.476, 3.512, 19.381], [5.593, 9.934, 23.317], [7.35, 3.568, 23.02], [2.094, 3.237, 24.83], [0.234, 0.918, 20.702], [4.66, 5.296, 18.722], [3.808, 0.896, 16.83], [10.358, 5.27, 18.938], [0.346, 6.098, 22.827], [5.598, 4.684, 23.305], [5.594, 0.799, 24.793], [0.342, 7.341, 24.417], [9.138, 10.001, 21.197], [3.844, 7.342, 24.417], [3.951, 9.683, 15.839], [9.089, 8.486, 24.841], [5.625, 4.783, 21.136], [0.55, 10.079, 17.219], [3.678, 2.962, 20.218], [7.475, 6.02, 20.59], [0.344, 2.095, 24.411], [2.093, 6.042, 24.783], [3.848, 3.566, 23.018], [2.094, 0.795, 24.784], [0.341, 0.847, 22.827], [5.857, 7.228, 20.394], [7.333, 0.531, 20.721], [7.34, 7.342, 24.418], [1.926, 1.041, 16.814], [9.471, 3.56, 19.497], [2.093, 9.929, 23.312], [5.045, 8.852, 19.546], [3.926, 6.056, 20.6], [2.103, 5.344, 21.117], [9.935, 0.16, 15.656], [2.098, 0.16, 21.073], [0.658, 2.663, 19.996], [3.851, 0.847, 22.83], [2.093, 8.485, 24.84], [3.87, 1.125, 20.696], [10.41, 8.199, 14.629], [7.341, 0.848, 22.83], [0.346, 3.567, 23.016], [5.59, 8.489, 24.846], [2.097, 4.681, 23.305], [9.094, 6.044, 24.785], [5.596, 3.242, 24.832], [9.387, 2.847, 17.48], [5.926, 1.898, 20.448], [0.105, 5.546, 14.879], [4.148, 0.232, 18.749], [7.173, 9.634, 19.286], [6.42, 1.617, 12.344], [3.423, 8.727, 11.274], [2.215, 9.839, 12.126], [0.111, 2.865, 14.648], [6.185, 6.942, 14.901], [3.478, 5.119, 10.504], [4.256, 5.821, 14.03], [7.81, 4.792, 16.235], [3.394, 4.452, 16.958], [3.086, 1.775, 11.867], [3.196, 6.952, 15.737], [2.44, 4.042, 15.534], [0.493, 7.772, 19.508], [2.282, 5.354, 17.958], [4.652, 1.518, 12.909], [10.317, 10.492, 18.967], [6.416, 6.459, 17.264], [0.446, 6.649, 17.13], [7.807, 3.086, 16.631], [6.395, 2.473, 17.552], [4.696, 8.088, 17.649]]}, "structure_after_r2SCAN": {"cell_angstrom": [10.5, 10.5, 30.0], "elements": "O O Si O O O O O O Si Si O Si Si Si O O O Si O O O Si O O O Si Si O O Si O O O Si O Si O O Si O O O O O Si O Si O Si Si O O Si Si Si O O O O O Si O O O O Si Si O O O O Hf O O Hf Hf O O Hf O O O Hf O O O O O O O O O Hf O O O Hf Hf O O Hf O Hf O O Hf O Hf O Hf O O O Hf O Hf Hf O O O O O Hf Hf O Hf Hf Hf Hf O O O O O O Hf O O O O Hf O O O O O O O O Mo O La O O La O Mo O O O O O Mo O La La Mo O O", "tags": "01111011100000101111101111100001011011100010001001100011011011101101010121122121111122211211222211222111122221212111122222112112111111221122222211111111111111111111111111", "positions_angstrom": [[4.499, 5.243, 7.979], [2.536, 3.03, 8.976], [6.313, 7.247, 11.342], [7.959, 1.642, 15.328], [6.474, 7.699, 12.907], [5.368, 9.921, 7.808], [8.683, 6.564, 13.589], [9.728, 3.098, 12.558], [2.059, 7.809, 10.63], [0.792, 3.009, 8.629], [7.914, 2.068, 6.355], [8.447, 5.785, 8.488], [2.76, 0.124, 5.614], [0.438, 2.083, 5.844], [8.8, 6.206, 9.977], [2.792, 8.955, 5.201], [8.815, 1.247, 20.654], [10.299, 6.787, 9.93], [0.575, 7.475, 11.158], [8.83, 4.969, 10.989], [0.428, 0.817, 11.393], [0.823, 3.657, 5.46], [7.458, 7.435, 14.186], [6.143, 0.908, 9.82], [9.53, 10.37, 13.392], [7.702, 7.262, 10.534], [4.783, 4.459, 11.146], [3.788, 9.513, 8.002], [1.086, 4.467, 7.91], [6.609, 2.054, 5.35], [2.963, 7.455, 6.032], [5.226, 8.192, 10.641], [4.731, 3.863, 5.724], [1.415, 1.422, 13.833], [3.73, 4.156, 9.077], [4.02, 1.155, 5.196], [3.56, 8.019, 16.654], [10.189, 8.786, 11.459], [8.33, 0.108, 11.086], [8.201, 5.135, 7.031], [9.337, 1.757, 5.602], [6.716, 5.608, 6.462], [3.718, 7.576, 12.573], [8.079, 3.522, 7.059], [2.84, 0.066, 7.234], [6.01, 0.874, 8.224], [5.792, 5.694, 11.512], [5.057, 2.26, 5.882], [9.622, 5.495, 6.261], [9.292, 3.434, 11.068], [7.258, 1.307, 10.909], [3.342, 8.028, 7.509], [1.396, 0.926, 5.154], [5.08, 5.308, 6.45], [1.744, 0.884, 12.37], [10.285, 6.589, 13.906], [7.493, 1.018, 7.545], [4.65, 3.692, 12.566], [8.018, 8.806, 14.833], [1.676, 6.366, 6.049], [5.086, 3.502, 9.858], [9.532, 9.402, 14.69], [10.416, 3.095, 9.917], [4.261, 6.503, 5.651], [3.474, 9.659, 9.609], [0.609, 6.55, 12.499], [0.707, 5.04, 6.398], [9.74, 10.277, 11.794], [0.707, 1.94, 7.426], [4.631, 10.313, 12.301], [5.08, 1.998, 7.495], [8.022, 2.63, 10.475], [9.171, 4.012, 23.531], [5.485, 9.408, 21.431], [9.726, 8.003, 17.522], [3.92, 1.425, 24.636], [7.42, 1.426, 24.638], [4.515, 1.549, 14.435], [5.669, 5.374, 25.011], [0.35, 5.544, 20.864], [8.223, 6.25, 18.886], [3.579, 7.295, 20.509], [9.039, 6.647, 21.215], [9.182, 7.975, 19.592], [0.416, 8.148, 23.255], [9.172, 2.569, 25.06], [3.919, 8.147, 23.252], [2.03, 8.154, 17.249], [3.873, 2.508, 17.888], [3.923, 5.426, 23.053], [4.652, 4.576, 16.146], [7.428, 3.692, 19.391], [7.414, 8.146, 23.253], [9.164, 9.26, 23.538], [7.417, 5.427, 23.053], [9.165, 0.126, 25.011], [9.256, 4.081, 21.366], [5.48, 2.854, 19.578], [5.667, 9.264, 23.541], [7.424, 2.897, 23.245], [2.168, 2.567, 25.054], [0.308, 0.246, 20.921], [4.7, 4.657, 18.94], [3.872, 0.51, 17.358], [10.555, 4.517, 19.128], [0.42, 5.428, 23.051], [5.672, 4.014, 23.53], [5.668, 0.129, 25.017], [0.416, 6.671, 24.641], [9.198, 9.328, 21.422], [3.918, 6.672, 24.641], [4.095, 9.477, 16.157], [9.164, 7.815, 25.065], [5.684, 4.178, 21.363], [0.597, 9.56, 17.398], [3.731, 2.312, 20.47], [7.554, 5.325, 20.775], [0.418, 1.424, 24.635], [2.167, 5.372, 25.007], [3.922, 2.896, 23.243], [2.168, 0.125, 25.008], [0.416, 0.177, 23.052], [6.007, 6.534, 20.28], [7.408, -0.115, 20.949], [7.414, 6.671, 24.642], [1.993, 0.517, 17.406], [9.543, 2.861, 19.675], [2.167, 9.259, 23.536], [5.113, 8.246, 19.739], [3.997, 5.431, 20.815], [2.184, 4.714, 21.308], [10.052, -0.165, 15.881], [2.176, -0.492, 21.32], [0.726, 1.97, 20.17], [3.925, 0.177, 23.054], [2.167, 7.814, 25.064], [3.948, 0.493, 20.998], [10.527, 8.092, 14.569], [7.415, 0.177, 23.054], [0.42, 2.897, 23.241], [5.665, 7.818, 25.07], [2.171, 4.011, 23.53], [9.168, 5.374, 25.009], [5.67, 2.571, 25.056], [9.241, 2.116, 17.722], [6.008, 1.269, 20.676], [0.134, 5.388, 14.911], [4.228, -0.368, 19.104], [7.252, 8.98, 19.5], [6.492, 1.677, 12.302], [3.491, 8.792, 11.338], [2.25, 9.825, 12.311], [-0.095, 2.749, 14.648], [6.554, 6.608, 15.228], [3.43, 5.088, 10.44], [4.634, 5.855, 14.022], [7.635, 4.062, 16.472], [3.303, 4.118, 17.224], [3.018, 1.769, 11.842], [3.444, 6.925, 15.495], [1.943, 3.656, 16.219], [0.548, 7.079, 19.684], [2.552, 5.451, 18.099], [4.677, 1.534, 12.746], [10.399, 9.793, 19.217], [6.438, 5.887, 17.556], [0.401, 6.063, 17.346], [7.673, 2.351, 16.864], [6.209, 1.69, 17.74], [4.694, 7.597, 17.804]]}, "run_times": ["melt and quench of 2 cells with the learned potential PET-MAD, 64 runs (170 atoms): 2,538 to 6,444 s each on 4 vCPUs (AMD EPYC, Intel Xeon).", "r²SCAN relaxation, 128 runs (170 atoms): 143 to 1,009 s each on 16 vCPUs (AMD EPYC, Intel Xeon).", "HSE06 single point, 4 runs (170 atoms): 505 to 1,265 s each on 16 vCPUs (AMD EPYC, Intel Xeon)."]}